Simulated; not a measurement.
{"film": "CoAl", "face": "CoAl(110)", "precursor": "Co(iPr-amd)2", "co_reactants": ["Al(N(CH3)2)3", "H2"], "abbreviations": {"HiPr-amd": "N,N'-diisopropylacetamidine, C8H18N2", "iPr-amd": "N,N'-diisopropylacetamidinate, C8H17N2"}, "about": "A calculated cycle of thermal atomic layer deposition (ALD), in growth on one face of the film itself, so it says nothing of nucleation on another material. Its values are calculated, and use a measurement only where they say so. The precursor and the process may never have been tried, and volatility wasn't calculated. * marks an adsorbed species, (g) a gas and (s) a solid. Formulas show which atoms are joined, and no multiple bonds.", "caveat": "In rev-vdW-DF2's tests of this slab with Cl, CO and an adatom, a finer k-mesh than the energies' moved an energy of adsorption by up to 0.02 eV (0.8%), a wider cell (where the site was the same) by 0.006 eV (0.3%), and more held layers by 0.04 eV (1.9%), where the percentages are of those energies' mean size. The clean slab has no moment in rev-vdW-DF2, but r²SCAN+rVV10 has a magnetic state that is 41 meV an atom lower, which isn't used.", "series": ["Thermal ALD on CoAl(110) with Al(N(CH3)2)3 and then H2, in which the metal's precursor changes", "Thermal ALD on CoAl(110) from Co(iPr-amd)2, in which the co-reactant changes", "Thermal ALD from Co(iPr-amd)2 and Al(N(CH3)2)3 and then H2, in which the film or its face changes"], "conditions": "Co(iPr-amd)2 at 10 Pa for 2 s, then Al(N(CH3)2)3 at 100 Pa for 10 s, then H2 at 100 Pa for 10 s, each followed by 5 s in vacuum. Single Al(N(CH3)2)3 units are in equilibrium with larger molecules, which are taken to land as such units with no barrier.", "method": {"slab": "The slab was cut from the crystal at rev-vdW-DF2's lattice (a = 2.839 Å), and is 6.2 Å thick, with its lowest 50% of atoms held and Al and Co outermost. It's the face that NiAl and RhAl have lowest in rev-vdW-DF2, and its surface energy is 5% above that of CoAl's own lowest, (210), at the middle of the film's range of chemical potentials.", "dft": "Plane-wave PAW DFT in our DFT code. Each adsorbed fragment and each step was calculated alone on a slab about 11 to 14 Å wide. Learned potentials proposed poses and paths, and rev-vdW-DF2 gave the structures and the adsorbates' harmonic vibrations. r²SCAN+rVV10, optB88-vdW and RPBE are single points on those. optB88-vdW is close kin to rev-vdW-DF2, so their agreement shows little. RPBE has no dispersion, and can leave a molecule unbound on those structures, which acts as a false barrier to its landing, so its kinetics means little for bulky precursors. r²SCAN+rVV10 would make this slab a magnet, so for states with a moment it ran without spin, and rev-vdW-DF2's change with spin was added. ", "network": "The steps were listed by rule: the loss of each ligand, the scissions of small fragments, chosen transfers of H and of ligands, and the ways to volatile products. A step outside that list may be faster. A metal complex or silane that any of our cycles doses is taken only in the pose in which it lands, even where a step makes it on the face. Some have a form that is lower by 0.2 to about 2 eV, so such a step can be far too slow. A larger ligand breaks down only by the one or two routes that a rough search with the learned potential PET-MAD found easiest, and takes H in one order. That choice matters: for one Ru precursor, adding other cycles' carbon fragments cut the growth 7 to 600 times, and the precursor's own deposition thousands of times. The co-reactant by itself runs on all this cycle's steps, which depend on the precursor's ligands, so its own deposit, and whether growth counts as self-limited, can differ greatly between cycles on one face.", "rates": "Harmonic transition-state theory, on the adsorbates' own modes less a saddle's lowest, with those under 50 cm⁻¹ raised to that, and ideal gases with their full entropy. There's no tunnelling, and equivalent paths count once. Diffusion and a molecule's landing in its adsorbed state are assumed to have no barrier. An atom joins or leaves a solid, with no barrier, as a bare adatom. On a flat face a lone one usually lies well above the solid, so the last ligand may leave more easily at a real step or island. A metal atom can also do so with one of the face's O, as at a kink, and in a further run with one halogen. Either can give etching, which may or may not be real. Where DFT's layers of a compound film's own elements, or of Al or Zn, gather into islands, atoms also pass straight between those and the solids, which can speed etching as well as growth, though a step's values are a lone adatom's. Other atoms first have to leave theirs.", "simulation": "Our own mean-field rate equations, with 15 sites a nm² and nothing fitted to measurements, ran from the clean face for up to 100 cycles. Residues can go on building up for thousands, so even a growth that isn't marked as still changing may later fall, or stop. By-products never return, one with a metal, Si or B but no C or H leaves no faster than its vapour pressure in that functional allows (where it isn't also a reactant, and the calculated solids and 100 Pa of O2 can make it up; RPBE's is often many powers of ten above the others', and can give false etching), and the face keeps its structure. In a cycle, residues stay on top and block the face, and a solid that their chemical potentials favour is only noted. The precursor was also run by itself, on the steps that all its cycles on this face share, and once more with its metal's carbides, nitrides, oxides and phosphides free to grow and one atomic layer of the film within reach. Any carbon of its own can also become graphite, with no barrier, in a third such run, and in no other. In those three its own O, and its N except on a nitride, are crowded as its other fragments are. No other solid has a surface of its own, so the model can miss the growth of an oxide that ends a real window. The cycles ended sooner only where they repeated exactly, or were very slow to integrate. Any others are marked as still changing if their deposit varied by over 5% plus 0.005 atoms a nm² in the last 30, unless they swing. A swing's mean can depend on the time steps. The metal and each calculated compound of the film's two elements can grow, with no barrier to nucleation or to mixing, though a bare metal atom reaches a compound only through its pure solid, and one atomic layer of the earlier film can react in each cycle, or in the whole of a reactant's run by itself. Many windows rest on that depth. Bare foreign adatoms that are under 1e-20 a site name no solid, unless the face also holds islands of them, or bare carbon chains.", "crowding": "A fragment's binding weakens as in DFT's layers of it, or of one with the same two or more atoms other than H, and steeply beyond the densest, which a small cell can make too sharp for a large ligand. Any other, and NH3, is raised by the layer's spreading pressure times its van der Waals footprint, and if it's volatile by at most its binding. Any attraction in DFT's layers is left out, unless single atoms gather into islands. A gas with a calculated vapour pressure counts as volatile above 1e-4 Pa, a sharp switch that can itself start or stop the growth. Only this cycle's own layers lend their curves, so another cycle on this face may crowd the same fragment differently. A molecule that may lie on top of the layer takes almost no room, so one that evaporates slowly can pile up past a layer. A metal complex's saddle is raised as its reactants are, and any other by the mean of its two sides. There are no hydrogen bonds between unlike species, so NH3 and H2O are hindered too much. In 5678 of our rev-vdW-DF2 calculations of a fragment or a saddle in a layer of another, made after this rule was chosen, the mean rise was 0.52 eV, and 0.80 eV by this rule, whose mean error was 0.50 eV (77% of the rises' mean size). 40% of those layers were of O, CO, Cl or F, and 75% on pure metals. A full layer can jam, since a step's products need their whole size in it, which can give a false lack of growth. Growth can be very sensitive to those sizes: making one residue 7% smaller cut one cycle's a hundredfold, and giving fragments that differ only in H their own sizes, in place of one, moved some onsets by over 200 K, in several functionals alike. The model also assumes that H crowds only H, that bare metal atoms crowd only each other, that a co-reactant's own O, N, halogen, Si, B, Al or Zn species crowd only each other (but for O beside a halide or oxide precursor), and that all the rest crowd each other. In DFT's layers those groups do crowd each other. The assumption stands in for a real layer's defects and for reactions on top of it, so the groups' amounts can add up to more than a real face holds. One further run has a single group. Where a layer was calculated in two cells, and its lone fragment binds more strongly in the wider one than in the narrower, that gain is left out, as is any smaller repulsion."}, "checks_against_measurements": ["This model missed our pass mark against published processes (70% of each outcome right, and temperatures within 50 K, better than guessing their median and 75% in order). So did an earlier version, whose cases guided its changes. It ran at its own doses, on flat faces, and is fitted to no case, but wasn't built blind to any. Growth counted, self-limited or not, at any temperature that the paper tried, unless one foreign solid stayed favoured. The figures are rev-vdW-DF2's. Its new cases are too few for a pass. Of 6 processes that grew the metal, it grew it in 3, but all of those are just old cases with one more dose. In 6 that grew an oxide or a nitride, it grew no metal, but nothing else either. For 7 precursors, its temperatures of decomposition were a mean 219 K from the published ones (42% of the absolute temperature; +162 K with its sign), or 120 K (23%; +40 K) if their carbon can become graphite, against 85 K for guessing their median. Many of the published ones are only upper bounds, and one is disputed. On the old cases, which are no test of the changes, it grew the metal in 19 of the 24 that did (RPBE in 4, and rev-vdW-DF2 in 2 if every adsorbate crowds every other), and wrongly in 3 of the 11 that didn't. It was off by 78 K (16%; +58 K) in 18 lowest reported temperatures of growth, against 47 K for guessing, and by 267 K (50%; +255 K) in 8 of decomposition, or 126 K (24%; +37 K) with graphite, against 86 K. Temperatures outside 50 to 650 °C count as those ends, and without graphite 9 of the 15 precursors didn't decompose below 650 °C. Most of the processes that grew the metal burn the ligands of Ru, Rh or Ir, and none confirms the model's growth from a chloride, or of a silicide or an aluminide.", "Against the tabulated enthalpies of 26 whole reactions of 12 precursors (halides, carbonyls and RuO₄), for each molecule of precursor, the mean absolute error was 1.57 eV (47% of the mean size) in rev-vdW-DF2, 1.59 (47%) in r²SCAN+rVV10, 1.94 (57%) in optB88-vdW and 1.76 (52%) in RPBE. Every one was too far uphill in every method, so the methods' spread doesn't show this error. VASP repeated three of them in all but RPBE, and was a further 0.05 to 0.36 eV uphill (2% to 13% of the error). In rev-vdW-DF2, 93 differences between them of over 0.3 eV (5.1 on average) were 15% off, and 95% had the right sign. So rev-vdW-DF2 missed our pass mark (0.5 eV and 15%). For 3 that burn two precursors' ligands, the mean absolute error was 5.53 eV (8.9% of the mean size) in rev-vdW-DF2, 4.46 (7.1%) in r²SCAN+rVV10, 5.67 (9.1%) in optB88-vdW and 4.88 (7.8%) in RPBE. So rev-vdW-DF2 missed our pass mark (the same).", "Against 15 barriers of small molecules on Ru, Rh, Ir and NiAl, derived from measurements (three are those of functionals that match molecular beams, one of them RPBE), the mean absolute error was 0.41 eV (46% of the mean size) in rev-vdW-DF2, 0.50 (55%) in r²SCAN+rVV10, 0.35 (39%) in optB88-vdW and 0.16 (18%) in RPBE. On average rev-vdW-DF2 put the 7 from the gas 0.56 eV (77%) too low, the 5 splittings on the surface 0.29 eV (31%) too low and the 3 recombinations 0.28 eV (22%) too high. In rev-vdW-DF2, 29 differences between them of over 0.2 eV (0.87 on average) were 58% off, and 86% had the right sign. So rev-vdW-DF2 missed our pass mark (0.2 eV and 25%, with differences under 50% off and 85% right in sign). RPBE met it. Trends between faces are barely tested. No measured case had a halogen, a precursor or a large ligand, or was on Mo or a silicide.", "Against 9 binding energies of H, O and small molecules on Ru, Rh and Ir, derived from measurements, the mean absolute error was 0.33 eV (29% of the mean size) in rev-vdW-DF2, 0.49 (43%) in r²SCAN+rVV10, 0.33 (29%) in optB88-vdW and 0.29 (25%) in RPBE. In rev-vdW-DF2, all of them were too strong. RPBE's error is mostly that of NH₃ and two alkanes, which it binds too weakly or not at all. In rev-vdW-DF2, 7 differences between them of over 0.2 eV (0.61 on average) were 25% off, and 100% had the right sign. So rev-vdW-DF2 missed our pass mark (0.2 eV and 25%, with differences under 50% off and 85% right in sign). Trends between faces are barely tested. No measured case had a halogen, a precursor or a large ligand, or was on Mo or a compound."], "this_network": {"fragments": 82, "steps": {"with a saddle": 117, "with an estimated top": 2}, "layers": 15}, "how_steps_are_given": "Each functional's list is the reaction energy and the barrier (electronic, in eV), and log10 of the rate constant per second at 200, 300 and 400 °C. All are for the bare face, and count from reactants that lie apart, so crowding changes them. A rate is the constant times each reactant's coverage, and a landing's is for one site at its dose's pressure. The bonds and the prefactor are rev-vdW-DF2's, and the prefactor goes with the electronic barrier at 300 °C. The lists of fastest steps rank only scissions, chosen transfers and desorption, and not additions or most other reverse steps, which may be faster.", "cycle": {"simulation": "rev-vdW-DF2's at 325 °C", "outcome": "self-limited growth, off the film's composition, with solid AlN favoured", "its last cycle's balance for each Co atom, to two figures, without traces but with side reactions, which an endless supply of gas can make huge": "Co(iPr-amd)2(g) + 1.6 [Al(N(CH3)2)3]2(g) + 16 Al(N(CH3)2)3(g) → 0.02 Co2Al5(s) + 0.48 Co2Al9(s) + 14 Al(s) + 0.49 AlH2(iPr-amd)(g) + 15 CH3CHCH2(g) + 1.5 CH3NCH2(g) + 1.5 CH3CN(g) + 4.3 C2H4(g) + 58 HCN(g) + 77 H2(g) + 9.9 CH4(g)", "doubt": "For its gases to leave at 325 °C, the model's crowding has to weaken their binding: AlH2(iPr-amd)'s by at least 1.6 eV. On a real face they may stay, or react in another way.", "route": "One closed route along that cycle's net flows, for one unit of Co2Al9. Others run beside it, so its net reaction needn't be the balance. This route uses up Al in the dose of Co(iPr-amd)2, unlike the simulated dose as a whole, which gains it. On balance this route takes up no H2.", "net": {"reaction": "2 Co(iPr-amd)2(g) + 9 Al(N(CH3)2)3(g) → Co2Al9(s) + 17 CH3CHCH2(g) + 35 HCN(g) + 93/2 H2(g)", "electronic energy, and free energy at 200, 300 and 400 °C with each gas at 1 bar, in eV": {"rev-vdW-DF2": [81.55, 6.95, -5.78, -18.57], "r²SCAN+rVV10": [91.59, 17.0, 4.27, -8.53], "optB88-vdW": [80.72, 6.12, -6.61, -19.4], "RPBE": [65.26, -9.33, -22.06, -34.86]}, "agreement": "The functionals disagree on the sign at 300 °C, where they differ by up to 26.33 eV, or 272% of its mean size.", "by_other_methods": {"about": "Enthalpy at 298 K, partly from measurement. The gases and the solid's free atoms are in each method, in Gaussians, with rev-vdW-DF2's vibrations. The atoms condense by their elements' measured enthalpies of sublimation (CRC Handbook, 2000), and a compound forms from its elements in rev-vdW-DF2. It has no spin–orbit coupling, whose lowering of a heavy atom would put deposition further downhill. No rate or simulation uses it. Against the tabulated enthalpies of 12 reductions of gaseous halides and oxides by H₂, the mean absolute error was 0.46 eV (20% of the mean size) in ωB97M-V, 0.55 (23%) in ωB97M(2) and 0.35 (15%) in CCSD(T). So ωB97M-V missed our pass mark (0.5 eV and 15%). On the 26 reactions by which the slabs' methods were checked, the mean absolute error was 0.72 eV (21% of the mean size) in ωB97M-V, 0.85 (25%) in ωB97M(2) and 0.32 (9.4%) in CCSD(T). On the 3 that burn ligands, the mean absolute error was 1.68 eV (2.7% of the mean size) in ωB97M-V, 1.68 (2.7%) in ωB97M(2) and 0.32 (2.1%) in CCSD(T) (on the 1 that gave a value). No scored case had Rh or Ir. The double hybrid ωB97M(2) can break down on Ni and Co complexes: it gives 4.0 eV for Ni(CO)4 → Ni + 4 CO, over twice CCSD(T)'s 1.9. No scored case had Co.", "enthalpy_at_25_°C_eV": {"ωB97M-V": 69.93, "ωB97M(2)": 67.28}}}, "doses": [{"dose": "Co(iPr-amd)2", "sum": "9 Al(s) + 2 Co(iPr-amd)2(g) → Co2Al9(s) + 34 H2(g) + 14 C2* + 4 CN* + 4 N*", "steps": [{"step": "Co(iPr-amd)2(g) → Co(iPr-amd)2*", "times": "2", "rev-vdW-DF2": [-2.75, 0.0, 3.6, 3.6, 3.6], "r²SCAN+rVV10": [-2.15, 0.0, 3.6, 3.6, 3.6], "optB88-vdW": [-2.95, 0.0, 3.6, 3.6, 3.6], "RPBE": [0.74, 0.74, -12.5, -11.1, -10.1]}, {"step": "Co(iPr-amd)2* → Co(CH3CH(CH2)NC(CH3)NCH(CH3)CH3)(iPr-amd)* + H*", "times": "2", "rev-vdW-DF2": [-1.08, 0.47, 5.8, 6.5, 7.0], "r²SCAN+rVV10": [-1.19, 9.4, 9.5, 9.6], "optB88-vdW": [-0.88, 0.77, 2.6, 3.9, 4.8], "RPBE": [-0.44, 1.42, -4.3, -1.8, -0.1], "bonds_at_the_saddle": "C–H 1.48 Å", "log10_prefactor": 10.7}, {"step": "Co(CH3CH(CH2)NC(CH3)NCH(CH3)CH3)(iPr-amd)* → Co(iPr-amd)* + CH3CH(CH2)NC(CH3)NCH(CH3)CH3*", "times": "2", "rev-vdW-DF2": [-0.95, 0.93, 2.8, 4.5, 5.7], "r²SCAN+rVV10": [0.73, 4.9, 6.2, 7.1], "optB88-vdW": [-0.77, 1.02, 1.8, 3.7, 5.0], "RPBE": [-1.05, 1.17, 0.2, 2.4, 3.9], "bonds_at_the_saddle": "Co–N 2.42 Å", "log10_prefactor": 12.7}, {"step": "Co(iPr-amd)* → Co* + iPr-amd*", "times": "2", "rev-vdW-DF2": [-0.01, 0.48, 7.7, 8.6, 9.3], "r²SCAN+rVV10": [0.7, 5.4, 6.8, 7.7], "optB88-vdW": [0.06, 0.45, 8.0, 8.9, 9.5], "RPBE": [0.39, 0.42, 8.0, 8.8, 9.4], "bonds_at_the_saddle": "Co–N 2.45 Å", "log10_prefactor": 12.9}, {"step": "iPr-amd* → CH3CH(CH2)NC(CH3)NCH(CH3)CH3* + H*", "times": "2", "rev-vdW-DF2": [-0.71, 0.37, 10.4, 10.9, 11.3], "r²SCAN+rVV10": [-0.93, 0.28, 11.4, 11.7, 11.9], "optB88-vdW": [-0.59, 0.47, 9.4, 10.0, 10.5], "RPBE": [-0.55, 0.43, 9.7, 10.3, 10.7], "bonds_at_the_saddle": "C–H 1.45 Å", "log10_prefactor": 14.1}, {"step": "CH3CH(CH2)NC(CH3)NCH(CH3)CH3* → CH3CH(CH)NC(CH3)NCH(CH3)CH3* + H*", "times": "4", "rev-vdW-DF2": [-0.18, 0.38, 10.3, 10.9, 11.3], "r²SCAN+rVV10": [-0.18, 0.39, 10.2, 10.7, 11.1], "optB88-vdW": [0.42, 9.9, 10.5, 10.9], "RPBE": [0.43, 9.7, 10.4, 10.8], "bonds_at_the_saddle": "C–H 1.68 Å", "log10_prefactor": 14.2}, {"step": "CH3CH(CH)NC(CH3)NCH(CH3)CH3* → CH3CH(CH3)NC(CH3)N* + CH3CHCH*", "times": "4", "rev-vdW-DF2": [-0.6, 0.83, 5.7, 7.0, 8.0], "r²SCAN+rVV10": [-0.53, 0.9, 4.9, 6.4, 7.5], "optB88-vdW": [-0.66, 0.83, 5.6, 7.0, 8.0], "RPBE": [-1.08, 0.8, 5.9, 7.3, 8.2], "bonds_at_the_saddle": "C–N 2.12 Å", "log10_prefactor": 14.3}, {"step": "CH3CH(CH3)NC(CH3)N* → CH3CH(CH2)NC(CH3)N* + H*", "times": "4", "rev-vdW-DF2": [-0.48, 0.53, 7.6, 8.3, 8.9], "r²SCAN+rVV10": [-0.89, 10.0, 10.3, 10.5], "optB88-vdW": [-0.23, 0.72, 5.6, 6.7, 7.4], "RPBE": [0.87, 4.0, 5.4, 6.3], "bonds_at_the_saddle": "C–H 1.47 Å", "log10_prefactor": 13.0}, {"step": "CH3CH(CH2)NC(CH3)N* → CH3C(N)NCH(CH2)CH2* + H*", "times": "4", "rev-vdW-DF2": [0.0, 1.05, 3.4, 5.1, 6.3], "r²SCAN+rVV10": [1.0, 4.0, 5.6, 6.7], "optB88-vdW": [0.12, 1.17, 2.1, 4.1, 5.4], "RPBE": [0.28, 1.31, 0.6, 2.8, 4.3], "bonds_at_the_saddle": "C–H 1.52 Å", "log10_prefactor": 14.3}, {"step": "CH3C(N)NCH(CH2)CH2* → CH3C(N)NCH(CH)CH2* + H*", "times": "4", "rev-vdW-DF2": [0.47, 9.3, 10.0, 10.5], "r²SCAN+rVV10": [-0.15, 0.5, 8.9, 9.7, 10.3], "optB88-vdW": [-0.1, 0.52, 8.7, 9.5, 10.1], "RPBE": [-0.09, 0.52, 8.7, 9.5, 10.1], "bonds_at_the_saddle": "C–H 1.72 Å", "log10_prefactor": 14.1}, {"step": "CH3C(N)NCH(CH)CH2* → CH3C(N)N* + CH2CHCH*", "times": "4", "rev-vdW-DF2": [-0.43, 0.64, 7.1, 8.2, 9.0], "r²SCAN+rVV10": [-0.36, 0.66, 6.8, 8.0, 8.8], "optB88-vdW": [-0.46, 0.59, 7.6, 8.6, 9.3], "RPBE": [-0.61, 0.58, 7.7, 8.7, 9.4], "bonds_at_the_saddle": "C–N 2.10 Å", "log10_prefactor": 13.8}, {"step": "CH3C(N)N* → CH3CN* + N*", "times": "4", "rev-vdW-DF2": [-0.44, 1.26, 1.0, 3.2, 4.8], "r²SCAN+rVV10": [-0.68, 1.21, 3.7, 5.2], "optB88-vdW": [-0.37, 1.23, 1.3, 3.5, 5.1], "RPBE": [-0.32, 1.25, 1.0, 3.3, 4.9], "bonds_at_the_saddle": "C–N 2.03 Å", "log10_prefactor": 14.3}, {"step": "CH2CHCH* → CHCHCH* + H*", "times": "4", "rev-vdW-DF2": [-0.19, 0.41, 9.5, 10.1, 10.5], "r²SCAN+rVV10": [-0.3, 0.32, 10.5, 10.9, 11.2], "optB88-vdW": [-0.18, 0.43, 9.4, 10.0, 10.4], "RPBE": [0.07, 0.54, 8.2, 9.0, 9.6], "bonds_at_the_saddle": "C–H 1.64 Å", "log10_prefactor": 13.7}, {"step": "CH3CHCH* → CH3CHC* + H*", "times": "4", "rev-vdW-DF2": [-0.48, 0.35, 11.0, 11.5, 11.9], "r²SCAN+rVV10": [-0.59, 0.38, 10.8, 11.3, 11.7], "optB88-vdW": [-0.43, 0.36, 10.9, 11.5, 11.8], "RPBE": [-0.44, 11.4, 11.9, 12.2], "bonds_at_the_saddle": "C–H 1.56 Å", "log10_prefactor": 14.6}, {"step": "CHCHCH* → C2H2* + CH*", "times": "4", "rev-vdW-DF2": [-0.81, 0.38, 9.1, 9.8, 10.3], "r²SCAN+rVV10": [-1.02, 0.29, 10.0, 10.6, 11.0], "optB88-vdW": [-0.74, 0.45, 8.3, 9.2, 9.8], "RPBE": [-0.9, 0.26, 10.3, 10.8, 11.2], "bonds_at_the_saddle": "C–C 1.86 Å", "log10_prefactor": 13.1}, {"step": "CH3CHC* → CH3CC* + H*", "times": "4", "rev-vdW-DF2": [-0.17, 0.75, 6.9, 8.1, 9.0], "r²SCAN+rVV10": [-0.23, 0.76, 6.8, 8.0, 8.9], "optB88-vdW": [0.8, 6.4, 7.7, 8.6], "RPBE": [-0.1, 0.79, 6.5, 7.8, 8.7], "bonds_at_the_saddle": "C–H 1.44 Å", "log10_prefactor": 14.7}, {"step": "CH3CN* → CH2CN* + H*", "times": "4", "rev-vdW-DF2": [0.4, 1.41, -0.6, 1.7, 3.4], "r²SCAN+rVV10": [0.47, 1.51, -1.7, 0.8, 2.6], "optB88-vdW": [0.41, 1.49, -1.6, 0.9, 2.7], "RPBE": [0.47, 1.51, -1.7, 0.8, 2.6], "bonds_at_the_saddle": "C–H 1.57 Å", "log10_prefactor": 14.1}, {"step": "CH2CN* → CN* + CH2*", "times": "4", "rev-vdW-DF2": [0.05, 1.08, 2.0, 4.0, 5.3], "r²SCAN+rVV10": [-0.21, 1.01, 2.7, 4.5, 5.8], "optB88-vdW": [0.16, 1.15, 1.3, 3.3, 4.8], "RPBE": [0.1, 1.05, 2.4, 4.2, 5.5], "bonds_at_the_saddle": "C–C 1.83 Å", "log10_prefactor": 13.4}, {"step": "CH3CC* → CH2CC* + H*", "times": "4", "rev-vdW-DF2": [0.12, 0.99, 3.4, 4.9, 6.0], "r²SCAN+rVV10": [0.1, 1.0, 3.2, 4.8, 5.9], "optB88-vdW": [0.16, 1.05, 2.7, 4.4, 5.5], "RPBE": [0.19, 1.15, 1.6, 3.5, 4.8], "bonds_at_the_saddle": "C–H 1.59 Å", "log10_prefactor": 13.6}, {"step": "CH2CC* → CHCC* + H*", "times": "4", "rev-vdW-DF2": [0.03, 0.83, 4.7, 6.0, 6.9], "r²SCAN+rVV10": [-0.09, 0.77, 5.3, 6.5, 7.3], "optB88-vdW": [0.1, 0.95, 3.4, 4.9, 6.0], "RPBE": [0.39, 1.12, 3.3, 4.6], "bonds_at_the_saddle": "C–H 1.62 Å", "log10_prefactor": 13.2}, {"step": "CHCC* → C2* + CH*", "times": "4", "rev-vdW-DF2": [-0.06, 0.77, 4.9, 6.3, 7.3], "r²SCAN+rVV10": [-0.04, 0.78, 4.9, 6.3, 7.2], "optB88-vdW": [-0.09, 0.81, 4.5, 6.0, 7.0], "RPBE": [-0.08, 0.68, 5.9, 7.2, 8.0], "bonds_at_the_saddle": "C–C 1.98 Å", "log10_prefactor": 13.1}, {"step": "C2H2* → CHC* + H*", "times": "4", "rev-vdW-DF2": [0.25, 1.17, 2.9, 4.8, 6.2], "r²SCAN+rVV10": [0.3, 1.26, 1.9, 4.0, 5.5], "optB88-vdW": [0.25, 1.21, 2.4, 4.5, 5.9], "RPBE": [0.32, 1.18, 2.8, 4.7, 6.2], "bonds_at_the_saddle": "C–H 1.58 Å", "log10_prefactor": 15.1}, {"step": "CHC* → C2* + H*", "times": "4", "rev-vdW-DF2": [0.28, 1.3, 0.7, 2.9, 4.5], "r²SCAN+rVV10": [0.32, 1.34, 0.3, 2.6, 4.2], "optB88-vdW": [0.27, 1.33, 0.4, 2.6, 4.2], "RPBE": [0.35, 1.34, 0.2, 2.5, 4.1], "bonds_at_the_saddle": "C–H 1.62 Å", "log10_prefactor": 14.3}, {"step": "CH2* → CH* + H*", "times": "4", "rev-vdW-DF2": [-0.65, 0.05, 12.9, 12.9, 12.9], "r²SCAN+rVV10": [-0.65, 0.06, 12.8, 12.8, 12.9], "optB88-vdW": [-0.65, 0.06, 12.7, 12.8, 12.8], "RPBE": [-0.62, 0.06, 12.8, 12.8, 12.9], "bonds_at_the_saddle": "C–H 1.50 Å", "log10_prefactor": 13.3}, {"step": "Al(s) → Al*", "times": "9", "reaction_energy_eV": {"rev-vdW-DF2": -0.56, "r²SCAN+rVV10": -0.54, "optB88-vdW": -0.6, "RPBE": -0.34}}, {"step": "CH* → C* + H*", "times": "12", "rev-vdW-DF2": [0.9, 4.3, 5.9, 6.9], "r²SCAN+rVV10": [-0.25, 0.85, 4.9, 6.3, 7.3], "optB88-vdW": [-0.1, 0.95, 3.8, 5.4, 6.6], "RPBE": [0.11, 1.14, 1.8, 3.8, 5.2], "bonds_at_the_saddle": "C–H 1.53 Å", "log10_prefactor": 13.8}, {"step": "2 C* → C2*", "times": "6", "rev-vdW-DF2": [0.5, 1.68, -4.3, -1.2, 1.0], "r²SCAN+rVV10": [0.77, 1.94, -7.0, -3.5, -1.0], "optB88-vdW": [0.38, 1.67, -4.2, -1.1, 1.1], "RPBE": [0.2, 1.73, -4.9, -1.7, 0.6], "bonds_at_the_saddle": "C–C 2.00 Å", "log10_prefactor": 13.6}, {"step": "2 H* → H2*, with no saddle by assumption", "times": "34", "note": "Many starts of H2* fell apart as they relaxed on the learned potential PET-MAD, so the simulation lets it split and rejoin with no saddle, beside any path that has one. DFT didn't test that.", "reaction_energy_eV": {"rev-vdW-DF2": 1.43, "r²SCAN+rVV10": 1.67, "optB88-vdW": 1.3, "RPBE": 1.2}}, {"step": "H2* → H2(g)", "times": "34", "rev-vdW-DF2": [0.04, 0.04, 11.6, 11.5, 11.4], "r²SCAN+rVV10": [0.04, 0.04, 11.7, 11.6, 11.5], "optB88-vdW": [0.05, 0.05, 11.5, 11.4, 11.3], "RPBE": [0.0, 0.0, 12.1, 11.9, 11.8], "log10_prefactor": 11.9}, {"step": "Co* → Co(s)", "times": "2", "note": "r²SCAN+rVV10's energy is left out, since the adatom's borrowed change with spin wouldn't cancel against the solid's own. That functional's simulation still uses it.", "reaction_energy_eV": {"rev-vdW-DF2": -0.96, "optB88-vdW": -0.91, "RPBE": -0.7}}, {"step": "2/9 Co(s) + Al* → 1/9 Co2Al9(s)", "times": "9", "reaction_energy_eV": {"rev-vdW-DF2": 0.15, "r²SCAN+rVV10": 0.2, "optB88-vdW": 0.17, "RPBE": -0.04}}]}, {"dose": "Al(N(CH3)2)3", "sum": "9 Al(N(CH3)2)3(g) + 14 C2* + 4 CN* + 4 N* → 9 Al(s) + 35 HCN(g) + 17 CHCC* + 55 H2(g)", "steps": [{"step": "Al(N(CH3)2)3(g) → Al(N(CH3)2)3*", "times": "9", "rev-vdW-DF2": [-2.55, 0.0, 1.7, 3.3, 4.4], "r²SCAN+rVV10": [-2.65, 0.0, 0.6, 2.4, 3.6], "optB88-vdW": [-2.67, 0.0, 1.0, 2.7, 3.9], "RPBE": [-0.68, 0.0, 4.8, 4.4, 3.6]}, {"step": "Al(N(CH3)2)3* → Al(N(CH3)2)2* + N(CH3)2*", "times": "9", "rev-vdW-DF2": [-0.09, 0.47, 7.0, 7.8, 8.5], "r²SCAN+rVV10": [-0.2, 0.21, 9.7, 10.1, 10.4], "optB88-vdW": [0.05, 0.6, 5.6, 6.7, 7.5], "RPBE": [0.04, 0.65, 5.1, 6.3, 7.1], "bonds_at_the_saddle": "Al–N 2.27 Å", "log10_prefactor": 12.0}, {"step": "Al(N(CH3)2)2* → Al(N(CH3)2)* + N(CH3)2*", "times": "9", "rev-vdW-DF2": [0.07, 0.61, 7.5, 8.6, 9.3], "r²SCAN+rVV10": [-0.19, 0.44, 9.3, 10.0, 10.6], "optB88-vdW": [0.17, 0.65, 7.0, 8.2, 9.0], "RPBE": [-0.06, 0.51, 8.6, 9.5, 10.1], "bonds_at_the_saddle": "Al–N 2.43 Å", "log10_prefactor": 13.9}, {"step": "Al(N(CH3)2)* → Al* + N(CH3)2*", "times": "9", "rev-vdW-DF2": [0.64, 1.17, -0.7, 1.4, 2.9], "r²SCAN+rVV10": [0.63, 1.23, -1.3, 0.9, 2.5], "optB88-vdW": [0.7, 1.21, -1.1, 1.1, 2.6], "RPBE": [1.32, 1.79, -7.2, -4.0, -1.7], "bonds_at_the_saddle": "Al–N 2.45 Å", "log10_prefactor": 11.7}, {"step": "N(CH3)2* → CH3NCH2* + H*", "times": "27", "rev-vdW-DF2": [-0.84, 0.3, 11.0, 11.4, 11.7], "r²SCAN+rVV10": [-1.0, 0.29, 11.1, 11.5, 11.8], "optB88-vdW": [-0.68, 0.38, 10.1, 10.7, 11.1], "RPBE": [-0.7, 0.38, 10.2, 10.7, 11.1], "bonds_at_the_saddle": "C–H 1.48 Å", "log10_prefactor": 14.1}, {"step": "CH3NCH2* → CH3NCH* + H*", "times": "27", "rev-vdW-DF2": [-0.55, 0.05, 13.0, 13.1, 13.1], "r²SCAN+rVV10": [-0.55, 0.05, 13.0, 13.1, 13.1], "optB88-vdW": [-0.55, 0.06, 13.0, 13.1, 13.1], "RPBE": [-0.54, 0.06, 13.0, 13.1, 13.1], "bonds_at_the_saddle": "C–H 1.51 Å", "log10_prefactor": 13.5}, {"step": "CH3NCH* → CH3N* + CH*", "times": "27", "rev-vdW-DF2": [-0.17, 1.09, 2.2, 4.2, 5.5], "r²SCAN+rVV10": [-0.2, 1.11, 2.0, 4.0, 5.4], "optB88-vdW": [-0.18, 1.08, 2.4, 4.3, 5.7], "RPBE": [-0.12, 1.15, 1.6, 3.6, 5.1], "bonds_at_the_saddle": "C–N 1.91 Å", "log10_prefactor": 13.8}, {"step": "CH3N* → CH2N* + H*", "times": "27", "rev-vdW-DF2": [-0.45, 0.37, 9.7, 10.2, 10.6], "r²SCAN+rVV10": [-0.58, 0.25, 11.0, 11.3, 11.5], "optB88-vdW": [-0.36, 0.47, 8.8, 9.4, 9.9], "RPBE": [-0.3, 0.51, 8.3, 9.0, 9.5], "bonds_at_the_saddle": "C–H 1.49 Å", "log10_prefactor": 13.5}, {"step": "CH2N* → HCN* + H*", "times": "27", "rev-vdW-DF2": [-0.34, 0.89, 5.2, 6.6, 7.6], "r²SCAN+rVV10": [-0.55, 0.84, 5.8, 7.1, 8.0], "optB88-vdW": [-0.25, 0.97, 4.4, 6.0, 7.1], "RPBE": [-0.25, 0.84, 5.7, 7.0, 8.0], "bonds_at_the_saddle": "C–H 1.36 Å", "log10_prefactor": 14.5}, {"step": "CH* → C* + H*", "times": "6", "values": "as above"}, {"step": "CN* + H* → HCN*", "times": "4", "rev-vdW-DF2": [0.03, 1.0, 2.5, 4.3, 5.7], "r²SCAN+rVV10": [0.03, 1.07, 1.7, 3.7, 5.1], "optB88-vdW": [0.02, 1.03, 2.2, 4.1, 5.4], "RPBE": [0.11, 0.99, 2.5, 4.4, 5.7], "bonds_at_the_saddle": "C–H 1.41 Å", "log10_prefactor": 13.1}, {"step": "CH* + N* → HCN*", "times": "4", "rev-vdW-DF2": [0.0, 1.6, -4.0, -1.0, 1.1], "r²SCAN+rVV10": [0.0, 1.75, -5.6, -2.3, -0.1], "optB88-vdW": [-0.02, 1.53, -3.2, -0.4, 1.6], "RPBE": [1.48, -2.7, 0.0, 2.0], "bonds_at_the_saddle": "C–N 1.96 Å", "log10_prefactor": 13.1}, {"step": "HCN* → HCN(g)", "times": "35", "rev-vdW-DF2": [2.29, 2.29, -6.8, -2.6, 0.3], "r²SCAN+rVV10": [2.67, 2.67, -10.8, -5.9, -2.5], "optB88-vdW": [2.17, 2.17, -5.5, -1.6, 1.2], "RPBE": [1.47, 1.47, 1.9, 4.6, 6.4], "log10_prefactor": 17.5}, {"step": "2 C* → C2*", "times": "3", "values": "as above"}, {"step": "C2* + CH* → CHCC*", "times": "17", "rev-vdW-DF2": [0.06, 0.84, 3.8, 5.3, 6.4], "r²SCAN+rVV10": [0.04, 0.82, 3.9, 5.4, 6.5], "optB88-vdW": [0.09, 0.9, 3.1, 4.7, 5.9], "RPBE": [0.08, 0.76, 4.6, 6.0, 7.0], "bonds_at_the_saddle": "C–C 1.98 Å", "log10_prefactor": 12.7}, {"step": "2 H* → H2*, with no saddle by assumption", "times": "55", "values": "as above"}, {"step": "H2* → H2(g)", "times": "55", "values": "as above"}, {"step": "Al* → Al(s)", "times": "9", "reaction_energy_eV": {"rev-vdW-DF2": 0.56, "r²SCAN+rVV10": 0.54, "optB88-vdW": 0.6, "RPBE": 0.34}}]}, {"dose": "H2", "sum": "17 CHCC* + 85/2 H2(g) → 17 CH3CHCH2(g)", "steps": [{"step": "H2(g) → H2*", "times": "85/2", "rev-vdW-DF2": [-0.04, 0.0, 5.8, 5.7, 5.7], "r²SCAN+rVV10": [-0.04, 0.0, 5.8, 5.7, 5.7], "optB88-vdW": [-0.05, 0.0, 5.8, 5.7, 5.7], "RPBE": [0.0, 0.0, 5.8, 5.7, 5.7]}, {"step": "H2* → 2 H*, with no saddle by assumption", "times": "85/2", "note": "Many starts of H2* fell apart as they relaxed on the learned potential PET-MAD, so the simulation lets it split and rejoin with no saddle, beside any path that has one. DFT didn't test that.", "reaction_energy_eV": {"rev-vdW-DF2": -1.43, "r²SCAN+rVV10": -1.67, "optB88-vdW": -1.3, "RPBE": -1.2}}, {"step": "CHCC* + H* → CH2CC*", "times": "17", "rev-vdW-DF2": [-0.03, 0.8, 4.1, 5.7, 6.7], "r²SCAN+rVV10": [0.09, 0.86, 3.5, 5.1, 6.3], "optB88-vdW": [-0.1, 0.85, 3.6, 5.2, 6.3], "RPBE": [-0.39, 0.74, 4.8, 6.2, 7.2], "bonds_at_the_saddle": "C–H 1.62 Å", "log10_prefactor": 12.7}, {"step": "CH2CC* + H* → CH3CC*", "times": "17", "rev-vdW-DF2": [-0.12, 0.87, 3.2, 4.8, 5.9], "r²SCAN+rVV10": [-0.1, 0.9, 2.9, 4.5, 5.7], "optB88-vdW": [-0.16, 0.89, 3.1, 4.7, 5.8], "RPBE": [-0.19, 0.97, 2.2, 4.0, 5.2], "bonds_at_the_saddle": "C–H 1.59 Å", "log10_prefactor": 12.5}, {"step": "CH3CC* + H* → CH3CHC*", "times": "17", "rev-vdW-DF2": [0.17, 0.92, 3.1, 4.8, 6.0], "r²SCAN+rVV10": [0.23, 0.99, 2.3, 4.2, 5.5], "optB88-vdW": [0.93, 3.0, 4.7, 6.0], "RPBE": [0.1, 0.89, 3.4, 5.1, 6.3], "bonds_at_the_saddle": "C–H 1.44 Å", "log10_prefactor": 12.9}, {"step": "CH3CHC* + H* → CH3CHCH*", "times": "17", "rev-vdW-DF2": [0.48, 0.83, 4.3, 5.8, 7.0], "r²SCAN+rVV10": [0.59, 0.96, 2.9, 4.7, 6.0], "optB88-vdW": [0.43, 0.79, 4.7, 6.2, 7.3], "RPBE": [0.44, 0.75, 5.1, 6.5, 7.6], "bonds_at_the_saddle": "C–H 1.56 Å", "log10_prefactor": 13.2}, {"step": "CH3CHCH* + H* → CH3CHCH2*", "times": "17", "rev-vdW-DF2": [0.23, 0.5, 7.5, 8.5, 9.1], "r²SCAN+rVV10": [0.25, 0.52, 7.3, 8.3, 9.0], "optB88-vdW": [0.21, 0.52, 7.3, 8.3, 9.0], "RPBE": [0.21, 0.52, 7.3, 8.3, 9.1], "bonds_at_the_saddle": "C–H 1.68 Å", "log10_prefactor": 12.9}, {"step": "CH3CHCH2* → CH3CHCH2(g)", "times": "17", "rev-vdW-DF2": [1.39, 1.39, 3.3, 5.8, 7.6], "r²SCAN+rVV10": [1.67, 1.67, 0.3, 3.4, 5.5], "optB88-vdW": [1.25, 1.25, 4.8, 7.0, 8.6], "RPBE": [0.44, 0.44, 13.0, 13.1, 13.1], "log10_prefactor": 18.0}]}]}, "competing_reactions": {"fastest_steps_of_each_reactant_and_ligand": {"Co(iPr-amd)2*": [{"step": "Co(iPr-amd)2* → Co(CH3CH(CH2)NC(CH3)NCH(CH3)CH3)(iPr-amd)* + H*", "values": "as above"}, {"step": "Co(iPr-amd)2* → Co(iPr-amd)* + iPr-amd*", "note": "Its top is the highest of several saddles.", "rev-vdW-DF2": [-1.31, 0.62, 4.1, 5.2, 5.9], "r²SCAN+rVV10": [7.4, 7.9, 8.2], "optB88-vdW": [-1.06, 0.81, 2.1, 3.5, 4.5], "RPBE": [-0.94, 1.41, -4.3, -1.8, 0.0], "bonds_at_the_saddle": "Co–N 2.64 Å", "log10_prefactor": 10.6}, {"step": "Co(iPr-amd)2* → Co(iPr-amd)2(g)", "rev-vdW-DF2": [2.75, 2.75, -8.0, -2.9, 0.6], "r²SCAN+rVV10": [2.15, 2.15, -1.6, 2.4, 5.1], "optB88-vdW": [2.95, 2.95, -10.2, -4.7, -0.9], "RPBE": [-0.74, 0.0, 13.0, 13.1, 13.1], "log10_prefactor": 21.3}], "Al(N(CH3)2)3*": [{"step": "Al(N(CH3)2)3* → Al(N(CH3)2)2* + N(CH3)2*", "values": "as above"}, {"step": "Al(N(CH3)2)3* → Al(N(CH3)2)3(g)", "rev-vdW-DF2": [2.55, 2.55, -7.6, -3.0, 0.2], "r²SCAN+rVV10": [2.65, 2.65, -8.7, -3.9, -0.6], "optB88-vdW": [2.67, 2.67, -8.9, -4.0, -0.7], "RPBE": [0.68, 0.68, 12.3, 13.1, 13.1], "log10_prefactor": 19.4}], "H2*": [{"step": "H2* → H2(g)", "values": "as above"}, {"step": "H2* → 2 H*", "rev-vdW-DF2": [-1.43, 0.07, 10.5, 10.5, 10.6], "r²SCAN+rVV10": [-1.67, 0.01, 11.1, 11.1, 11.1], "optB88-vdW": [-1.3, 0.08, 10.3, 10.4, 10.5], "RPBE": [-1.2, 0.15, 9.6, 9.8, 10.0], "bonds_at_the_saddle": "H–H 0.76 Å", "log10_prefactor": 11.1}], "iPr-amd*": [{"step": "iPr-amd* → CH3CH(CH2)NC(CH3)NCH(CH3)CH3* + H*", "values": "as above"}], "N(CH3)2*": [{"step": "N(CH3)2* → CH3NCH2* + H*", "values": "as above"}]}, "the_precursor_alone": {"about": "One dose and purge of the precursor on the clean face at 400 °C, in rev-vdW-DF2's simulation.", "gases_given_off_less_taken_up_per_nm2": {"H2(g)": 7.7, "CH3CN(g)": 0.91, "Co(iPr-amd)2(g)": -0.53, "HCN(g)": 0.05}, "left_on_each_nm2": {"C2*": 2.2, "CN*": 1.2, "C*": 1.0, "Co*": 0.21}, "one_of_its_routes": "Co(iPr-amd)2(g) → Co(s) + 2 CH3CN(g) + 14 H2(g) + 4 C2* + 2 CN* + 2 C*", "steps": [{"step": "Co(iPr-amd)2(g) → Co(iPr-amd)2*", "values": "as above"}, {"step": "Co(iPr-amd)2* → Co(CH3CH(CH2)NC(CH3)NCH(CH3)CH3)(iPr-amd)* + H*", "values": "as above"}, {"step": "Co(CH3CH(CH2)NC(CH3)NCH(CH3)CH3)(iPr-amd)* → Co(iPr-amd)* + CH3CH(CH2)NC(CH3)NCH(CH3)CH3*", "values": "as above"}, {"step": "Co(iPr-amd)* → Co* + iPr-amd*", "values": "as above"}, {"step": "iPr-amd* → CH3CH(CH2)NC(CH3)NCH(CH3)CH3* + H*", "values": "as above"}, {"step": "CH3CH(CH2)NC(CH3)NCH(CH3)CH3* → CH3CH(CH)NC(CH3)NCH(CH3)CH3* + H*", "times": "2", "values": "as above"}, {"step": "CH3CH(CH)NC(CH3)NCH(CH3)CH3* → CH3CH(CH3)NC(CH3)N* + CH3CHCH*", "times": "2", "values": "as above"}, {"step": "CH3CH(CH3)NC(CH3)N* → CH3CH(CH2)NC(CH3)N* + H*", "times": "2", "values": "as above"}, {"step": "CH3CH(CH2)NC(CH3)N* → CH3C(N)NCH(CH2)CH2* + H*", "times": "2", "values": "as above"}, {"step": "CH3C(N)NCH(CH2)CH2* → CH3C(N)NCH(CH)CH2* + H*", "times": "2", "values": "as above"}, {"step": "CH3C(N)NCH(CH)CH2* → CH3C(N)N* + CH2CHCH*", "times": "2", "values": "as above"}, {"step": "CH3C(N)N* → CH3CN* + N*", "times": "2", "values": "as above"}, {"step": "CH2CHCH* → CHCHCH* + H*", "times": "2", "values": "as above"}, {"step": "CH3CHCH* → CH3CHC* + H*", "times": "2", "values": "as above"}, {"step": "CHCHCH* → C2H2* + CH*", "times": "2", "values": "as above"}, {"step": "CH3CHC* → CH3CC* + H*", "times": "2", "values": "as above"}, {"step": "CH3CC* → CH2CC* + H*", "times": "2", "values": "as above"}, {"step": "CH2CC* → CHCC* + H*", "times": "2", "values": "as above"}, {"step": "CH3CN* → CH3CN(g)", "times": "2", "rev-vdW-DF2": [2.17, 2.17, -5.2, -1.4, 1.4], "r²SCAN+rVV10": [2.52, 2.52, -9.0, -4.4, -1.3], "optB88-vdW": [2.06, 2.06, -4.2, -0.5, 2.1], "RPBE": [1.17, 1.17, 5.4, 7.4, 8.8], "log10_prefactor": 17.7}, {"step": "CHCC* → C2* + CH*", "times": "2", "values": "as above"}, {"step": "C2H2* → CHC* + H*", "times": "2", "values": "as above"}, {"step": "CHC* → C2* + H*", "times": "2", "values": "as above"}, {"step": "CH* → C* + H*", "times": "4", "values": "as above"}, {"step": "C* + N* → CN*", "times": "2", "rev-vdW-DF2": [0.11, 2.07, -8.5, -4.7, -2.0], "r²SCAN+rVV10": [0.22, 2.3, -11.0, -6.7, -3.7], "optB88-vdW": [0.06, 2.01, -7.9, -4.2, -1.6], "RPBE": [-0.34, 1.9, -6.7, -3.2, -0.8], "bonds_at_the_saddle": "C–N 1.89 Å", "log10_prefactor": 13.5}, {"step": "2 H* → H2*, with no saddle by assumption", "times": "14", "values": "as above"}, {"step": "H2* → H2(g)", "times": "14", "values": "as above"}, {"step": "Co* → Co(s)", "values": "as above"}]}, "by_thermodynamics": {"about": "Each reactant's most favourable overall reaction by itself or with the film, whatever its rate, among the calculated solids and this network's gases, by rev-vdW-DF2's free energy at 300 °C.", "Co(iPr-amd)2": {"reaction": "4 CoAl(s) + Co(iPr-amd)2(g) → 4 AlN(s) + 5 Co(s) + 15/2 C(s) + 17/2 CH4(g)", "electronic energy, and free energy at 200, 300 and 400 °C with each gas at 1 bar, in eV": {"rev-vdW-DF2": [-12.08, -17.25, -18.17, -19.05], "r²SCAN+rVV10": [-13.03, -18.2, -19.11, -20.0], "optB88-vdW": [-12.96, -18.13, -19.04, -19.93], "RPBE": [-10.82, -15.99, -16.9, -17.79]}, "agreement": "The functionals agree on the sign at 300 °C, where they differ by up to 2.21 eV, or 12% of its mean size."}, "Al(N(CH3)2)3": {"reaction": "4 CoAl(s) + [Al(N(CH3)2)3]2(g) → 6 AlN(s) + 4 Co(s) + 3 C(s) + 9 CH4(g)", "electronic energy, and free energy at 200, 300 and 400 °C with each gas at 1 bar, in eV": {"rev-vdW-DF2": [-13.83, -19.33, -20.3, -21.26], "r²SCAN+rVV10": [-15.72, -21.23, -22.2, -23.15], "optB88-vdW": [-14.72, -20.23, -21.2, -22.15], "RPBE": [-13.42, -18.93, -19.9, -20.85]}, "agreement": "The functionals agree on the sign at 300 °C, where they differ by up to 2.30 eV, or 11% of its mean size."}, "H2": "none"}, "decomposition_in_the_gas": {"method": "Single points in Gaussian bases in our DFT code, on PBE0-D3(BJ) structures, for the single steps that a search with the learned potential OrbMol-v2 found likeliest. Saddles have transition-state theory's rates, and bonds that break without one a ceiling, from rejoining at every collision. The rates are for 10 Pa of the vapour in 100 Pa of N2, and are forward ones alone, so less is lost where the products rejoin. Surfaces, chains and routes of several steps aren't counted, and can be far faster. Against 5 measured rates of silanes' and aluminium alkyls' eliminations at high pressure, the rates were off by a mean factor of 18.1 in ωB97M-V, 19.8 in PBE0-D3(BJ) and 86.0 in r²SCAN-D4. As free-energy barriers, in ωB97M-V, 8 differences between them of over 0.2 eV (0.68 on average) were 29% off, and 100% had the right sign. So ωB97M-V missed our pass mark (tenfold, with differences under 50% off and 85% right in sign). No transition metal's rate was checked, nor the slowing at low pressure. These rates aren't in the simulation.", "Co(iPr-amd)2": {"fastest_at_400_°C": "Co(iPr-amd)2 → CoH(iPr-amd) + CH3CH(CH3)NC(CH3)NC(CH3)CH3", "log10 of the calculated channels' forward rate per second at 200, 300 and 400 °C": {"ωB97M-V": [-5.5, -2.3, 0.0], "PBE0-D3(BJ)": [-6.2, -1.9, 0.3], "r²SCAN-D4": [-5.7, -0.9, 1.3], "ωB97M(2)": [-6.5, -2.5, -0.1]}}, "Al(N(CH3)2)3": {"fastest_at_400_°C": "Al(N(CH3)2)3 → AlH(N(CH3)2)2 + CH3NCH2", "doubts": ["These are the rates of the route through single Al(N(CH3)2)3 alone, and neither the vapour's rate nor a ceiling on it: at 300 °C it's mostly oligomers, which may decompose far faster by themselves.", "Some of these results are doubtful; see the notes after them."], "log10 of the calculated channels' forward rate per second at 200, 300 and 400 °C": {"ωB97M-V": [-10.5, -5.0, -1.2], "PBE0-D3(BJ)": [-9.6, -4.3, -0.5], "r²SCAN-D4": [-8.3, -3.2, 0.4], "ωB97M(2)": [-10.5, -5.0, -1.2], "CCSD(T)": [-10.8, -5.3, -1.4]}, "notes_on_the_results": {"doubts": ["The splitting of Al2(N(CH3)2)6 isn't counted as decomposition. In ωB97M-V, under 0.1% of the formula units in 10 Pa are single Al(N(CH3)2)3 at 100 °C, and 16.8% at 400 °C. The total lacks their reactions with each other, and the oligomers' own channels."]}}, "H2": {"fastest_at_400_°C": "H2 → 2 H", "log10 of a ceiling on the calculated channels' forward rate per second at 200, 300 and 400 °C": {"ωB97M-V": [-39.8, -31.6, -25.8], "PBE0-D3(BJ)": [-38.0, -30.1, -24.5], "r²SCAN-D4": [-39.4, -31.3, -25.6], "ωB97M(2)": [-39.8, -31.6, -25.8], "CCSD(T)": [-40.2, -31.9, -26.1]}}}}, "simulated_growth": {"about": "Simulated every 25 °C. Growth is the metal's atoms a nm² in the last cycle, and counts from 0.15. It's unlimited, as in chemical vapour deposition, if it's over 30 or if a dose of the precursor by itself still deposits over a quarter as much after 200 to 1,900 s of it, on the shared steps, which lack any traps or routes that this cycle's add. That deposit may then still be changing, by tenfold or more. What one reactant deposits otherwise is named at about that share, and etching is a net loss of the metal. Such rates assume an endless supply of gas. Self-limited growth needn't be saturated, since the cycle may clear the residues that stop a reactant by itself. A window is where growth is self-limited, the metal's share of the deposit is within 9 at.% of the film's, the precursor doesn't go on depositing with its residues, and no foreign solid is named. One is named only if it's favoured at the end of every dose (in unlimited growth, of the precursor's), among the elements and the incomplete set of compounds, nearly all binary, that were calculated. The face also has to hold over one atom a nm² of each of its foreign elements, even if only in whole ligands, so a solid may be favoured within a window too. Of several, the one that gains most for each of its atoms is named, though another may be more stable. All four functionals put every checked deposition from a halide, a carbonyl or RuO4 too far uphill, by about half of its enthalpy's mean size, so a lack of growth, or etching, may be false even where they agree.", "doubt": "As the precursor lands, a ligand already lets go of much of its hold on the metal, so its binding includes that, and its first barriers aren't those of the whole molecule. Whether a search finds such a form is partly chance, and can make similar precursors' binding differ by over 2 eV. The precursor's carbon has no sink in the model's main runs, so any that stays shuts the face, and limits the growth by assumption. A lack of deposition by the precursor alone, or a window's upper end, is therefore no sign that it's stable. In the other limit, if its carbon can also become graphite with no barrier, which may be too easy, the precursor alone first goes on depositing at 475 °C in rev-vdW-DF2. Only bare C atoms and chains become graphite, so any other fragments can jam the face, and delay that by over 100 K. Each functional takes free Co(iPr-amd)2 at its own lowest spin, with 1 unpaired electron in rev-vdW-DF2, but 3 in r²SCAN+rVV10 and 3 in RPBE. On the face they all began from rev-vdW-DF2's spin, so one that favours another may bind it too weakly, by up to several tenths of an eV.", "rev-vdW-DF2": {"outcomes": {"50 to 200 °C": "no growth of CoAl, with solid AlN favoured", "225 to 275 °C": "the cycles deposit an excess of the co-reactant's metal, with solid AlN favoured", "300 to 350 °C": "self-limited growth, off the film's composition, with solid AlN favoured", "375 to 475 °C": "growth, off the film's composition; the co-reactant by itself, from the clean face, goes on depositing its own metal", "500 to 650 °C": "the cycles deposit an excess of the co-reactant's metal, off the film's composition; the co-reactant by itself, from the clean face, goes on depositing its own metal"}, "°C": [100, 150, 200, 250, 300, 350, 400], "Co in a cycle": [0, 0, 0, 0.0089, 0.17, 0.44, 0.56], "Al in a cycle": [0, 0.087, 0.88, 2.2, 5.9, 5.2, 5.3], "Co from the precursor alone, with no sink for its carbon": [0, 0, 0, 0, 0, 0, 0], "Co from the precursor alone, if its residues can form solids, and its carbon graphite, with no barrier": [0, 0.014, 0.0054, 0, 0, 0.008, 0.0084], "atoms from Al(N(CH3)2)3 alone, in one dose after a long exposure of the clean face": [0, 0, 0, 0, 0.013, 0.085, 1.1], "C left in broken ligands by its first dose": [13, 13, 12, 10, 8.7, 7.7, 6.6], "at_200_°C_where_the_cycles_give_no_growth": {"left_on_each_nm2": {"Al*": 14, "CN*": 4.3, "AlH*": 3.5, "H*": 3.2}, "most_limiting_step": "2 C* → C2*, in the dose and purge of Al(N(CH3)2)3. Its barrier on the bare face is 1.68 eV. Made ten times faster both ways, it raises the growth a few cycles later from 3.8e-07 to 1.1e-06, the most of 66 tried that pile up no residue. Over the last 20 of 200 more cycles the mean growth is 1.1e-06 with that haste, and 3.8e-07 without."}}, "r²SCAN+rVV10": {"outcomes": {"50 to 225 °C": "no growth of CoAl, with solid AlN favoured", "250 to 375 °C": "the cycles deposit an excess of the co-reactant's metal, with solid AlN favoured", "400 °C": "self-limited growth, off the film's composition, with solid AlN favoured", "425 to 450 °C": "growth, off the film's composition, with solid AlN favoured; the co-reactant by itself, from the clean face, goes on depositing its own metal", "475 to 525 °C": "growth, off the film's composition; the co-reactant by itself, from the clean face, goes on depositing its own metal", "550 to 650 °C": "the cycles deposit an excess of the co-reactant's metal, off the film's composition; the co-reactant by itself, from the clean face, goes on depositing its own metal"}, "°C": [100, 150, 200, 250, 300, 350, 400], "Co in a cycle": [0, 0, 0, 0, 0, 0.088, 0.16], "Al in a cycle": [0, 0, 0.17, 1.1, 2.9, 6.6, 6.4], "Co from the precursor alone, with no sink for its carbon": [0, 0, 0, 0, 0, 0, 0], "Co from the precursor alone, if its residues can form solids, and its carbon graphite, with no barrier": [0, 0, 0.0099, 0, 0, 0, 0], "atoms from Al(N(CH3)2)3 alone, in one dose after a long exposure of the clean face": [0, 0, 0.015, 0, 0, 0.026, 0.057], "still_changing_in_the_last_cycle": "200 °C", "C left in broken ligands by its first dose": [15, 13, 13, 12, 9.0, 7.3, 5.6], "at_225_°C_where_the_cycles_give_no_growth": {"left_on_each_nm2": {"Al*": 14, "H*": 4.4, "CN*": 4.3, "Al(N(CH3)2)*": 2.9}}}, "optB88-vdW": {"outcomes": {"50 to 175 °C": "no growth of CoAl, with solid AlN favoured", "200 to 275 °C": "the cycles deposit an excess of the co-reactant's metal, with solid AlN favoured", "300 to 350 °C": "self-limited growth, off the film's composition, with solid AlN favoured", "375 °C": "self-limited growth, off the film's composition, with solid Al4C3 favoured", "400 to 525 °C": "growth, off the film's composition; the co-reactant by itself, from the clean face, goes on depositing its own metal", "550 to 650 °C": "the cycles deposit an excess of the co-reactant's metal, off the film's composition; the co-reactant by itself, from the clean face, goes on depositing its own metal"}, "°C": [100, 150, 200, 250, 300, 350, 400], "Co in a cycle": [0, 0, 0, 0.02, 0.2, 0.78, 0.76], "Al in a cycle": [0, 0.007, 1.1, 1.6, 3.0, 2.5, 3.6], "Co from the precursor alone, with no sink for its carbon": [0, 0, 0, 0, 0, 0, 0], "Co from the precursor alone, if its residues can form solids, and its carbon graphite, with no barrier": [0, 0.017, 0.0068, 0, 0, 0.0054, 0.024], "atoms from Al(N(CH3)2)3 alone, in one dose after a long exposure of the clean face": [0, 0, 0, 0, 0, 0.014, 0.33], "C left in broken ligands by its first dose": [12, 13, 12, 8.7, 8.1, 7.6, 7.4], "at_175_°C_where_the_cycles_give_no_growth": {"left_on_each_nm2": {"Al*": 14, "CN*": 4.2, "Al(N(CH3)2)*": 3.1, "H*": 2.1}}}, "RPBE": {"outcomes": {"50 to 325 °C": "no growth of CoAl, with solid AlN favoured", "350 to 375 °C": "no growth of CoAl", "400 °C": "no growth of CoAl, with solid C favoured; a dose converts or removes nearly all of the main solid within reach, so the amounts may depend on that assumed depth", "425 to 625 °C": "no growth of CoAl", "650 °C": "no growth of CoAl; the co-reactant by itself, from the clean face, goes on depositing its own metal"}, "°C": [100, 150, 200, 250, 300, 350, 400], "Co in a cycle": [0, 0, 0, 0, 0, 0, 0], "Al in a cycle": [0, 0, 0, 0, 0, 0, 0.16], "Co from the precursor alone, with no sink for its carbon": [0, 0, 0, 0, 0, 0, 0], "Co from the precursor alone, if its residues can form solids, and its carbon graphite, with no barrier": [0, 0, 0, 0, 0, 0, 0], "still_changing_in_the_last_cycle": "375 to 425 °C", "C left in broken ligands by its first dose": [0, 0, 0, 0, 0, 0, 0], "at_400_°C_where_the_cycles_give_no_growth": {"left_on_each_nm2": {"Al*": 13, "Al(N(CH3)2)*": 0.5}}}, "rev-vdW-DF2, if every adsorbate crowds every other": {"50 to 175 °C": "no growth of CoAl, with solid AlN favoured", "200 °C": "self-limited growth, off the film's composition, with solid AlN favoured", "225 °C": "self-limited growth, with solid AlN favoured", "250 to 650 °C": "no growth of CoAl"}}, "one_simulated_cycle": {"about": "Cycle 50 of rev-vdW-DF2's simulation at 325 °C, on each nm². Only the largest amounts are given.", "doses": [{"dose": "Co(iPr-amd)2", "gases_given_off_less_taken_up": {"H2(g)": 4.0, "CH3CN(g)": 0.42, "Co(iPr-amd)2(g)": -0.3, "HCN(g)": 0.095}, "left_after_its_purge": {"Al*": 14, "AlH*": 3.4, "CN*": 2.8, "C2*": 1.1, "N*": 0.45, "C*": 0.39}}, {"dose": "Al(N(CH3)2)3", "gases_given_off_less_taken_up": {"H2(g)": 30, "HCN(g)": 16, "Al(N(CH3)2)3(g)": -4.8, "[Al(N(CH3)2)3]2(g)": -0.49, "CH3NCH2(g)": 0.42, "C2H2(g)": 0.0057}, "left_after_its_purge": {"Al*": 14, "CHCC*": 4.8, "Al(N(CH3)2)*": 4.1, "C2*": 0.39, "Al(iPr-amd)*": 0.15}, "change_in_solids": {"Al(s)": 5.1}}, {"dose": "H2", "gases_given_off_less_taken_up": {"H2(g)": -11, "CH3CHCH2(g)": 4.6, "CH4(g)": 3.0, "C2H4(g)": 1.3, "HCN(g)": 1.2, "AlH2(iPr-amd)(g)": 0.15, "CH3CN(g)": 0.035}, "left_after_its_purge": {"Al*": 14, "AlH*": 5.0, "CN*": 2.9, "H*": 0.075}, "change_in_solids": {"Al(s)": -0.92}}]}, "simulated_window_up_to_400_°C": {"rev-vdW-DF2": "none", "r²SCAN+rVV10": "none", "optB88-vdW": "none", "RPBE": "none", "agreement": "No functional has one.", "rev-vdW-DF2, if every adsorbate crowds every other": "none", "self-limited growth, without the window's other conditions": {"rev-vdW-DF2": "300 to 350 °C", "r²SCAN+rVV10": "400 °C", "optB88-vdW": "300 to 375 °C", "RPBE": "none"}}}